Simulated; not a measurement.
{"formula": "SrPt2Al", "space_group": "R-3m", "property": "surface energy and work function", "of": {"face": "(0 0 0 1)", "terminations": ["Al, with Sr at 0.66 Å beneath it as cut", "Sr, with 3 Pt at 1.46 Å beneath it as cut"]}, "method": {"name": "r²SCAN on a slab", "program": "dft", "known_error": "In our r²SCAN tests, work functions were 0.2 eV too low on average and up to 0.7 (37 faces of 16 crystals), and five elements' mean surface energies within 21% of measurement; compounds' are untested."}, "notes": ["The surface stress is rough: in our test on one face of a metal, it went from 0.8 to 1.9 N/m with the mesh and the thickness.", "The cut breaks 21.1 Sr–Pt (3.23 Å), 10.6 Pt–Al (2.68 Å), 10.6 Sr–Al (3.37 Å) and 10.6 Sr–Sr (3.56 Å) bonds per nm², for the two new faces together.", "The slab's two sides differ, so its energy and stress are their means, and any pair of numbers is in the order of the terminations.", "The slab is bare and stoichiometric. A learned potential (PET-OMat) chose its cut and starting positions, from which r²SCAN relaxed it, with its middle held. A reconstruction may have been missed, and no other thickness was tried.", "The values leave out spin–orbit coupling."], "values": {"mean_surface_energy_J_per_m2": 0.97, "work_function_eV": [2.93, 2.03], "mean_tensile_surface_stress_averaged_over_directions_N_per_m": 1.8, "outer_atoms_move_out_from_slab_middle_A": [{"Al": -0.36}, {"Sr": 0.02}]}, "structure": {"cell": {"a": 5.726, "c": 24.248}, "sites": [["Sr", "3a", 0, 0, 0], ["Sr", "6c", 0, 0, 0.1395], ["Pt", "18h", 0.1661, 0.8339, 0.4127], ["Al", "3b", 0, 0, 0.5], ["Al", "6c", 0, 0, 0.3329]], "relaxed_in": "r²SCAN", "starting_structure": "a guess, made by putting other elements into another crystal's structure, and relaxing or resizing it with learned potentials", "slab": {"atoms": 24, "thickness_A": 16.2, "surface_cell": {"a": 5.73, "b": 5.73, "gamma": 120.0}}}, "ground_state": {"method": "r²SCAN", "program": "dft", "energy_above_hull_meV_per_atom": 6, "magnetic_order": "none"}, "notes_on_the_results": {"notes": ["Another cut of this face gives 0.92 J/m²."]}, "run_times": {"this_property": ["The learned potential PET-OMat, first guess at the structure, which DFT may not use (12 atoms): 7 s on 4 vCPUs (Intel Xeon).", "The learned potential PET-OMat, screening and relaxations of candidate slabs, 3 runs (at most 112 atoms): from 45 s (1 face) to 3.3 min (13 faces) on 16 vCPUs, summing to 5.6 min.", "r²SCAN relaxation in a fixed cell, 5 runs (cell with vacuum): from 32 s (24 atoms, 49 k-points, 4 steps) to 3.5 min (72 atoms, 20 k-points, 6 steps) on 16 vCPUs, summing to 8.4 min.", "r²SCAN single point, 10 runs: from 24 s (12 atoms, 900 k-points) to 4.6 min (48 atoms, 60 k-points, cell with vacuum) on 16 vCPUs, summing to 20 min.", "Together these used 9.1 vCPU-hours.", "These runs were for 5 cuts of its faces together."]}}